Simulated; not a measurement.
{"formula": "Ba2YAg5S6", "space_group": "C2/m", "property": "electronic permittivity and Born charges", "method": {"name": "HSE06 perturbation theory, with the ions held, on the structure from r²SCAN", "program": "dft", "known_error": "In our tests of HSE06 on 19 crystals without moments, the electronic permittivity was typically 2% from the measured one, and at worst 35% too low."}, "notes": ["The indices and the reflectance, at normal incidence, hold well below the gap and above the vibrations, and the polarisability is by Clausius and Mossotti's relation. A single permittivity is a mean over directions, and the single index and the reflectance follow from the mean electronic permittivity. The principal indices are listed lowest first, and the birefringence is their spread.", "Tensors have x along a and y in the plane of a and b, and a Born tensor is that of the atom at its site's listed position, with a row for each direction of the field. An element's sites are numbered in the structure's order.", "The structure's stability wasn't tested in HSE06.", "The remaining notes are on the crystal's structure and ground state.", "r²SCAN puts Cu's and Ag's filled d levels too high, so such a compound's gap is typically 0.6 to 1.1 eV too narrow, and can close."], "values": {"electronic_permittivity": 6.02, "refractive_index": 2.45, "principal_refractive_indices": [2.414, 2.444, 2.501], "birefringence": 0.087, "reflectance_below_the_gap": 0.177, "electronic_polarisability_Å3_per_formula_unit": 48.7, "electronic_permittivity_tensor": [[6.0, 0, 0.08], [0, 5.83, 0], [0.08, 0, 6.23]], "born_charges_e": [{"site": "Ag1", "mean": 0.72, "tensor": [[1.0, 0, 0.39], [0, 0.37, 0], [0.13, 0, 0.78]]}, {"site": "Ag2", "mean": 0.91, "tensor": [[0.91, 0, -0.18], [0, 0.98, 0], [-0.1, 0, 0.84]]}, {"site": "Ag3", "mean": 1.15, "tensor": [[1.03, 0, 0.04], [0, 1.17, 0], [0.12, 0, 1.26]]}, {"site": "Ba", "mean": 2.89, "tensor": [[3.18, 0, 0.22], [0, 2.76, 0], [0.2, 0, 2.73]]}, {"site": "Y", "mean": 3.86, "tensor": [[2.7, 0, 0.12], [0, 4.32, 0], [0.18, 0, 4.56]]}, {"site": "S1", "mean": -2.57, "tensor": [[-2.43, 0, 0.16], [0, -2.83, 0], [0.14, 0, -2.45]]}, {"site": "S2", "mean": -2.17, "tensor": [[-2.22, 0, -0.16], [0, -2.08, 0], [-0.07, 0, -2.21]]}, {"site": "S3", "mean": -2.5, "tensor": [[-2.31, 0, -0.33], [0, -2.33, 0], [-0.44, 0, -2.85]]}]}, "structure": {"cell": {"a": 13.945, "b": 4.183, "c": 11.222, "beta": 95.14}, "sites": [["Ag", "2a", 0, 0, 0], ["Ag", "4i", 0.0185, 0, 0.2521], ["Ag", "4i", 0.3558, 0, 0.0421], ["Ba", "4i", 0.2537, 0, 0.7036], ["Y", "2d", 0, 0.5, 0.5], ["S", "4i", 0.1253, 0, 0.4527], ["S", "4i", 0.1586, 0, 0.1007], ["S", "4i", 0.4126, 0, 0.2674]], "relaxed_in": "r²SCAN", "starting_structure": "a calculated one from the Materials Project"}, "ground_state": {"method": "r²SCAN", "program": "dft", "energy_above_hull_meV_per_atom": 0, "magnetic_order": "none"}, "run_times": {"this_property": ["HSE06 single point (14 atoms, 15 k-points): 34 s on 16 vCPUs (AMD EPYC).", "HSE06 DFPT permittivity and Born charges with their ground state (14 atoms, 15 k-points): 8.1 min on 16 vCPUs (AMD EPYC).", "HSE06 DFPT permittivity and Born charges with their ground state (14 atoms, 60 k-points): 29 min on 32 vCPUs (AMD EPYC).", "r²SCAN DFPT permittivity and Born charges with their ground state, 2 runs (14 atoms): 28 s (15 k-points) and 4.0 min (60 k-points, 336-point k-mesh for the field's response in a reduced basis) on 16 vCPUs (AMD EPYC).", "Together these used 19 vCPU-hours."]}}